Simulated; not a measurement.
{"formula": "AuTaS2", "space_group": "P-6m2", "property": "band gap", "method": {"name": "HSE06, without phonons or spin–orbit coupling, but for the values that name the coupling", "program": "dft", "known_error": "In our tests HSE06 closed several narrow gaps, of up to 0.3 eV, and an optical one of 0.75 eV. A zero can also be false where the real crystal has a lower symmetry."}, "notes": ["The calculation keeps the crystal's symmetry, so it could miss a gap that needs orbitals or charges to order, or atoms to pair."], "values": {"band_gap_eV": 0.0, "band_gap_with_spin_orbit_eV": 0.0}, "structure": {"cell": {"a": 3.328, "c": 7.744}, "sites": [["Au", "1a", 0, 0, 0], ["Ta", "1d", "1/3", "2/3", 0.5], ["S", "2g", 0, 0, 0.301]], "relaxed_in": "r²SCAN", "starting_structure": "a calculated one, made by putting other elements into a structure from the Materials Project or the Crystallography Open Database and relaxing it with the learned potential PET-OMat"}, "ground_state": {"method": "r²SCAN", "program": "dft", "energy_above_hull_meV_per_atom": 2, "band_gap_eV": 0.0, "band_gap_with_spin_orbit_eV": 0.0, "magnetic_order": "none"}, "notes_on_the_results": {"notes": ["The valence and conduction bands overlap, by at least 0.13 eV.", "When HSE06 is made self-consistent with spin–orbit coupling, any gap is still under 0.05 eV."]}, "run_times": {"this_property": ["HSE06 single point with band energies (4 atoms, 256 k-points, bands at 4 k-points): 14 s on 16 vCPUs (AMD EPYC).", "HSE06 single point (4 atoms, 256 k-points): 15 s on 16 vCPUs (AMD EPYC).", "HSE06+SOC single point with band energies (4 atoms, 256 k-points, bands at 3 k-points): 1.7 min on 16 vCPUs (AMD EPYC).", "Together these used 35 vCPU-minutes."]}}